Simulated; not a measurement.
{"formula": "Ca5NbN4F2", "space_group": "Amm2", "property": "dielectric response", "method": {"name": "PBEsol perturbation theory, at 0 K", "program": "dft", "known_error": "In our tests of PBEsol on magnetic insulators, nearly all with a U, the electronic permittivity was typically 17% above the measured one (17 crystals, whose mean errors ran from 5 to 40%), and the static one typically 15% off, mostly too high, and at worst by about 43% (19, many measured at room temperature)."}, "notes": ["The remaining notes are on the crystal's structure and ground state.", "r²SCAN can choose the wrong magnetic order, or give one to a crystal that really has none."], "caution": "The crystal's structure or ground state is in some doubt; see the notes after the results.", "structure": {"cell": {"a": 6.941, "b": 9.635, "c": 5.79}, "sites": [["Ca", "2a", 0, 0, 0], ["Ca", "8f", 0.2705, 0.1763, 0.4987], ["Nb", "2b", 0.5, 0, 0.0091], ["N", "4c", 0.2756, 0, 0.2111], ["N", "4e", 0.5, 0.1673, 0.8123], ["F", "4d", 0, 0.2225, 0.8185]], "relaxed_in": "r²SCAN", "starting_structure": "a calculated one from the Alexandria database"}, "values": {"static_permittivity": null, "electronic_permittivity": null, "ionic_permittivity": null, "refractive_index": null, "principal_refractive_indices": null, "birefringence": null, "reflectance_below_the_gap": null, "electronic_polarisability_Å3_per_formula_unit": null, "static_permittivity_tensor": null, "electronic_permittivity_tensor": null, "born_charges_e": null, "infrared_active_frequencies_cm-1": null, "permittivity_that_each_adds": null, "other_optical_frequencies_cm-1": null, "highest_polar_longitudinal_frequency_cm-1": null}, "ground_state": {"method": "r²SCAN", "program": "dft", "energy_above_hull_meV_per_atom": 85, "magnetic_order": "ferromagnetic", "kind_of_order_is_decided_in_this_method": false}, "notes_on_the_results": {"notes": ["No permittivity is given. In r²SCAN the gap is under 0.3 eV, so the crystal was relaxed again in PBEsol. These results are for that crystal, and the structure that is given is the one from which it began. The new cell is 1.9% smaller. In PBEsol the crystal has no gap, so it screens a steady field completely.", "The remaining notes are on the crystal's structure and ground state.", "The magnetic order is undecided, since a rougher run with opposed spins, which are slight within the atomic spheres, ended near or below parallel spins and wasn't followed up.", "In r²SCAN, a gap as narrow as this crystal's is often half the real one, or less."]}, "run_times": {"this_property": ["PBEsol single point (12 atoms, 48 k-points, spin-polarised): 12 s on 4 vCPUs (Intel Xeon).", "PBEsol single point (12 atoms, 480 k-points, spin-polarised): 25 s on 16 vCPUs (Intel Xeon).", "PBEsol relaxation (12 atoms, 192 k-points, spin-polarised, 6 steps): 22 s on 16 vCPUs (Intel Xeon).", "PBEsol single point with band energies, 4 runs (12 atoms, 480 k-points, spin-polarised): from 22 s (bands at 4 k-points) to 82 s (bands at 654 k-points) on 16 vCPUs (Intel Xeon), summing to 3.0 min.", "Together these used 61 vCPU-minutes."]}}